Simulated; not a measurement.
{"formula": "CrFeIr6", "space_group": "P4/mmm", "property": "magnetic ground state among collinear orders", "method": {"name": "r²SCAN", "program": "dft", "known_error": "On metals of V to Ni other than oxides and halides in our tests, it told rightly whether a magnet has a net moment or is an antiferromagnet in 82 of 96, made strong magnets' net moments 14% too large on average, and gave moments to 13 of 22 that have no magnetic order. Its competing phases and elements may have used any of our builds. Put on one zero, their energies agreed within 0.13 meV per atom in nine of ten, but about one magnetic run in fifty ended in another state."}, "notes": ["The moments are spins alone, and a site's is that within a sphere whose radius is about 0.4 of its atom's shortest bond.", "A label such as Ir1 counts that element's sites, in the structure's order.", "The values with spin–orbit coupling rest on a further run, with no atom moved and the spins started along c. All the others leave it out.", "Moments that are too large can reverse the polarisation's sign, as they do in iron.", "r²SCAN puts the magnetic metals Cr, Fe and Co too low in energy beside many of their compounds, so one that has been made can seem unstable, most of all where that element is among its competing phases.", "In our tests r²SCAN made most magnetic metals' net moments too large, a few by over half. A weak moment can be several times too large, and even a large one may not be real."], "caution": "Some of these results are doubtful; see the notes after them.", "structure": {"cell": {"a": 3.807, "c": 7.617}, "sites": [["Cr", "1a", 0, 0, 0], ["Fe", "1b", 0, 0, 0.5], ["Ir", "1c", 0.5, 0.5, 0], ["Ir", "1d", 0.5, 0.5, 0.5], ["Ir", "4i", 0, 0.5, 0.2479]], "relaxed_in": "r²SCAN", "starting_structure": "a calculated one from the Alexandria database"}, "values": {"magnetic_order": "ferrimagnetic", "kind_of_order_is_decided_in_this_method": false, "net_moment_μB_per_formula_unit": 2.26, "magnetisation_T": 0.24, "site_moments_μB": {"Cr": -2.26, "Fe": 3.22, "Ir1": 0.19, "Ir2": 0.24, "Ir3": 0.27}, "spin_polarisation_at_fermi_level_percent": -14, "with_spin_orbit": {"sizes_of_spin_moments_μB": {"Cr": 2.25, "Fe": 3.21, "Ir": 0.26}, "net_spin_moment_μB_per_formula_unit": 2.3}, "without_it_on_the_same_k_points": {"sizes_of_spin_moments_μB": {"Cr": 2.25, "Fe": 3.22, "Ir": 0.26}, "net_spin_moment_μB_per_formula_unit": 2.33}, "list_of_orders": [{"order": "spins opposed in half of the Cr–Fe pairs at 3.80 Å, none of the Cr–Cr pairs at 3.81 Å and none at 5.39 Å", "energy_meV_per_magnetic_atom": -5.7}, {"order": "the ground state's order (spins opposed in all of the Cr–Fe pairs at 3.80 Å, none of the Cr–Cr pairs at 3.81 Å and none at 5.39 Å)", "energy_meV_per_magnetic_atom": -4.6}, {"order": "parallel spins", "energy_meV_per_magnetic_atom": 0}]}, "ground_state": {"method": "r²SCAN", "program": "dft", "energy_above_hull_meV_per_atom": 23}, "notes_on_the_results": {"notes": ["By their coarse meshes of k-points, the list's energies can be several meV off.", "The polarisation is averaged over about 0.1 eV, and is negative since it favours the minority spin.", "The magnetic order is undecided, since the lowest states are too close to rank with confidence. One of them has opposed spins and no net moment, and the values are for another. Spins are opposed in all of the Cr–Fe pairs at 3.81 Å and in none of the Cr–Cr pairs at 5.38 Å.", "This is the lowest state found from 17 collinear starts. The list's distances and energies, per Cr or Fe atom, are from rougher runs with fewer k-points, on the structure relaxed from parallel spins. With the two compared states relaxed and with the full k-points, this state lies 4.9 meV per Cr or Fe atom below parallel spins. The order that is lowest in the list ends 1.3 meV per Cr or Fe atom above this one. The list leaves out further states, from +1.2 up."]}}